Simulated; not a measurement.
{"series": "Permittivity and gap: a (101) superlattice of rutile TiO₂ and SiO₂, stress-free", "what_changes": "the number of planes of each", "about": "These values are gathered from the members' own records, and the series may have further members that aren't given here. A pair of members is compared in the methods that have both. The methods disagree on it if two put it in opposite orders, each by more than any stated margin, and it's otherwise too close to tell if one is within that margin. Signs are counted likewise. A percentage is null where the mean size is within the margin. Agreement between methods doesn't show that they're right.", "quantities": [{"quantity": "1000 over the mean static permittivity", "methods_and_checks": [{"for": ["TiO₂ alone"], "about": "DFT in VASP at 0 K, in small ordered cells, from structures that the learned potential PET-MAD proposed. Each functional has its own relaxations. A ferroelectric cell's permittivity is that of one frozen domain. So a dopant or strain that makes it more polar can lower it here, and yet raise it at room temperature, by bringing the Curie point nearer. No such permittivity has a check against measurements. Of the checks against measurements that bear on such cells, r²SCAN+rVV10 passed 1 and missed 2, as the members' records say. Undoped rutile TiO₂ is much too soft here. Its permittivity in r²SCAN+rVV10 is about 270 along a and 440 along c, against a measured 90 and 167 at room temperature, and 115 and 251 at 4 K (Samara and Peercy). So it probably turns polar too readily with strain or dopants. In PBEsol even the stress-free crystal distorts, by its vibration at (½, ½, ¼), which the real one doesn't."}, {"for": ["3 and 1", "2 and 1", "1 and 1", "2 and 2", "1 and 3"], "about": "DFT in VASP at 0 K, in small ordered cells, from structures that the learned potential PET-MAD proposed. Each functional has its own relaxations. A ferroelectric cell's permittivity is that of one frozen domain. So a dopant or strain that makes it more polar can lower it here, and yet raise it at room temperature, by bringing the Curie point nearer. No such permittivity has a check against measurements. Of the checks against measurements that bear on such cells, r²SCAN+rVV10 passed 1 and missed 2, as the members' records say. None was of a superlattice. Undoped rutile TiO₂ is much too soft here. Its permittivity in r²SCAN+rVV10 is about 270 along a and 440 along c, against a measured 90 and 167 at room temperature, and 115 and 251 at 4 K (Samara and Peercy). So it probably turns polar too readily with strain or dopants. In PBEsol even the stress-free crystal distorts, by its vibration at (½, ½, ¼), which the real one doesn't."}], "members": [{"member": "TiO₂ alone", "note": "Its own record lists a doubt.", "r²SCAN+rVV10": 3.1, "PBEsol": 2.1, "LDA": 4.1}, {"member": "3 and 1", "r²SCAN+rVV10": 9.6, "PBEsol": 8.0, "LDA": 12.6}, {"member": "2 and 1", "r²SCAN+rVV10": 24.4, "PBEsol": 25.4, "LDA": 27.2}, {"member": "1 and 1", "note": "By formal charges, its ions' shifts give a polarisation in µC/cm² of 11.2 in r²SCAN+rVV10, 16.3 in PBEsol and 14.7 in the LDA. Its own record lists a doubt.", "r²SCAN+rVV10": 13.1, "PBEsol": 20.3, "LDA": 19.2}, {"member": "2 and 2", "r²SCAN+rVV10": 32.2, "PBEsol": 33.3, "LDA": 35.6}, {"member": "1 and 3", "note": "By formal charges, its ions' shifts give a polarisation in µC/cm² of 2.5 in r²SCAN+rVV10, 7.9 in PBEsol and 8.2 in the LDA. Its own record lists a doubt.", "r²SCAN+rVV10": 6.4, "PBEsol": 28.2, "LDA": 31.5}], "agreement": {"margin": 0.5, "all methods": {"on_each_member's_sign": {"agree": 6, "disagree": 0}, "on_each_pair's_order": {"agree": 12, "disagree": 3}}, "PBEsol against r²SCAN+rVV10": {"on_each_member's_sign": {"agree": 6, "disagree": 0}, "on_each_pair's_order": {"agree": 12, "disagree": 3}, "mean_difference": 4.75, "mean_absolute_difference_as_percent_of_the_mean_size": 38.0, "mean_absolute_difference_in_changes_between_members_as_percent_of_their_mean_size": 69.8}, "LDA against r²SCAN+rVV10": {"on_each_member's_sign": {"agree": 6, "disagree": 0}, "on_each_pair's_order": {"agree": 12, "disagree": 3}, "mean_difference": 6.9, "mean_absolute_difference_as_percent_of_the_mean_size": 46.6, "mean_absolute_difference_in_changes_between_members_as_percent_of_their_mean_size": 64.4}}}, {"quantity": "the gap, in eV", "methods_and_checks": [{"for": ["TiO₂ alone"], "about": "DFT in VASP at 0 K, in small ordered cells, from structures that the learned potential PET-MAD proposed. Each functional has its own relaxations, but for the hybrids and any G₀W₀, which are on the r²SCAN+rVV10 structures. Of the checks against measurements that bear on such cells, HSE06 passed 1 and missed none, as the members' records say."}, {"for": ["3 and 1", "2 and 1", "1 and 1", "2 and 2", "1 and 3"], "about": "DFT in VASP at 0 K, in small ordered cells, from structures that the learned potential PET-MAD proposed. Each functional has its own relaxations, but for the hybrids and any G₀W₀, which are on the r²SCAN+rVV10 structures. Of the checks against measurements that bear on such cells, HSE06 passed 1 and missed none, as the members' records say. None was of a superlattice."}], "members": [{"member": "TiO₂ alone", "note": "Its own record lists a doubt.", "r²SCAN+rVV10": 2.21, "PBEsol": 1.87, "LDA": 1.84, "HSE06": 3.4, "dielectric-dependent hybrid": 3.0, "G₀W₀": 3.56}, {"member": "3 and 1", "r²SCAN+rVV10": 2.25, "PBEsol": 1.87, "LDA": 1.85, "HSE06": 3.48, "dielectric-dependent hybrid": 3.26}, {"member": "2 and 1", "r²SCAN+rVV10": 2.36, "PBEsol": 2.0, "LDA": 1.96, "HSE06": 3.62, "dielectric-dependent hybrid": 3.52}, {"member": "1 and 1", "note": "Its own record lists a doubt.", "r²SCAN+rVV10": 1.99, "PBEsol": 1.67, "LDA": 1.59, "HSE06": 3.29, "dielectric-dependent hybrid": 3.26}, {"member": "2 and 2", "r²SCAN+rVV10": 2.27, "PBEsol": 1.9, "LDA": 1.86, "HSE06": 3.55, "dielectric-dependent hybrid": 3.62}, {"member": "1 and 3", "note": "Its own record lists a doubt.", "r²SCAN+rVV10": 1.88, "PBEsol": 1.59, "LDA": 1.56, "HSE06": 3.22, "dielectric-dependent hybrid": 3.6}], "agreement": {"margin": 0.02, "all methods": {"on_each_member's_sign": {"agree": 6, "disagree": 0}, "on_each_pair's_order": {"agree": 4, "disagree": 6, "too_close_to_tell": 5}}, "PBEsol against r²SCAN+rVV10": {"on_each_member's_sign": {"agree": 6, "disagree": 0}, "on_each_pair's_order": {"agree": 13, "disagree": 0, "too_close_to_tell": 2}, "mean_difference": -0.343, "mean_absolute_difference_as_percent_of_the_mean_size": 15.9, "mean_absolute_difference_in_changes_between_members_as_percent_of_their_mean_size": 18.9}, "LDA against r²SCAN+rVV10": {"on_each_member's_sign": {"agree": 6, "disagree": 0}, "on_each_pair's_order": {"agree": 12, "disagree": 0, "too_close_to_tell": 3}, "mean_difference": -0.383, "mean_absolute_difference_as_percent_of_the_mean_size": 17.7, "mean_absolute_difference_in_changes_between_members_as_percent_of_their_mean_size": 16.5}, "HSE06 against r²SCAN+rVV10": {"on_each_member's_sign": {"agree": 6, "disagree": 0}, "on_each_pair's_order": {"agree": 14, "disagree": 0, "too_close_to_tell": 1}, "mean_difference": 1.27, "mean_absolute_difference_as_percent_of_the_mean_size": 58.6, "mean_absolute_difference_in_changes_between_members_as_percent_of_their_mean_size": 29.9}, "dielectric-dependent hybrid against r²SCAN+rVV10": {"on_each_member's_sign": {"agree": 6, "disagree": 0}, "on_each_pair's_order": {"agree": 6, "disagree": 6, "too_close_to_tell": 3}, "mean_difference": 1.22, "mean_absolute_difference_as_percent_of_the_mean_size": 56.3, "mean_absolute_difference_in_changes_between_members_as_percent_of_their_mean_size": 176.2}}}, {"quantity": "1000 over the static permittivity normal to the layers", "methods_and_checks": ["DFT in VASP at 0 K, in small ordered cells, from structures that the learned potential PET-MAD proposed. Each functional has its own relaxations. A ferroelectric cell's permittivity is that of one frozen domain. So a dopant or strain that makes it more polar can lower it here, and yet raise it at room temperature, by bringing the Curie point nearer. No such permittivity has a check against measurements. Of the checks against measurements that bear on such cells, r²SCAN+rVV10 passed 1 and missed 2, as the members' records say. None was of a superlattice. Undoped rutile TiO₂ is much too soft here. Its permittivity in r²SCAN+rVV10 is about 270 along a and 440 along c, against a measured 90 and 167 at room temperature, and 115 and 251 at 4 K (Samara and Peercy). So it probably turns polar too readily with strain or dopants. In PBEsol even the stress-free crystal distorts, by its vibration at (½, ½, ¼), which the real one doesn't."], "members": [{"member": "3 and 1", "r²SCAN+rVV10": 11.3, "PBEsol": 10.1, "LDA": 14.2}, {"member": "2 and 1", "r²SCAN+rVV10": 25.3, "PBEsol": 25.4, "LDA": 28.2}, {"member": "1 and 1", "note": "By formal charges, its ions' shifts give a polarisation in µC/cm² of 11.2 in r²SCAN+rVV10, 16.3 in PBEsol and 14.7 in the LDA. Its own record lists a doubt.", "r²SCAN+rVV10": 22.4, "PBEsol": 30.5, "LDA": 29.3}, {"member": "2 and 2", "r²SCAN+rVV10": 41.8, "PBEsol": 41.6, "LDA": 45.1}, {"member": "1 and 3", "note": "By formal charges, its ions' shifts give a polarisation in µC/cm² of 2.5 in r²SCAN+rVV10, 7.9 in PBEsol and 8.2 in the LDA. Its own record lists a doubt.", "r²SCAN+rVV10": 53.4, "PBEsol": 59.8, "LDA": 63.4}], "agreement": {"margin": 0.6, "all methods": {"on_each_member's_sign": {"agree": 5, "disagree": 0}, "on_each_pair's_order": {"agree": 9, "disagree": 1}}, "PBEsol against r²SCAN+rVV10": {"on_each_member's_sign": {"agree": 5, "disagree": 0}, "on_each_pair's_order": {"agree": 9, "disagree": 1}, "mean_difference": 2.64, "mean_absolute_difference_as_percent_of_the_mean_size": 10.4, "mean_absolute_difference_in_changes_between_members_as_percent_of_their_mean_size": 24.3}, "LDA against r²SCAN+rVV10": {"on_each_member's_sign": {"agree": 5, "disagree": 0}, "on_each_pair's_order": {"agree": 9, "disagree": 1}, "mean_difference": 5.2, "mean_absolute_difference_as_percent_of_the_mean_size": 16.9, "mean_absolute_difference_in_changes_between_members_as_percent_of_their_mean_size": 17.6}}}, {"quantity": "the permittivity between fields of ±1 MV/cm normal to the layers", "methods_and_checks": ["DFT in VASP at 0 K, in small ordered cells, from structures that the learned potential PET-MAD proposed. Each functional has its own relaxations. Of the checks against measurements that bear on such cells, r²SCAN+rVV10 passed none and missed 1, as the members' records say. None was of a superlattice."], "members": [{"member": "3 and 1", "r²SCAN+rVV10": 86.2, "PBEsol": 94.7, "LDA": 68.8}, {"member": "2 and 1", "r²SCAN+rVV10": 39.6, "PBEsol": 39.3, "LDA": 35.5}, {"member": "1 and 1", "note": "Its own record lists a doubt.", "r²SCAN+rVV10": 49.0, "PBEsol": 33.4, "LDA": 34.8}, {"member": "2 and 2", "r²SCAN+rVV10": 23.9, "PBEsol": 24.0, "LDA": 22.2}, {"member": "1 and 3", "note": "Its own record lists a doubt.", "r²SCAN+rVV10": 19.0, "PBEsol": 16.7, "LDA": 15.8}], "agreement": {"margin": 2.1, "all methods": {"on_each_member's_sign": {"agree": 5, "disagree": 0}, "on_each_pair's_order": {"agree": 9, "disagree": 1}}, "PBEsol against r²SCAN+rVV10": {"on_each_member's_sign": {"agree": 5, "disagree": 0}, "on_each_pair's_order": {"agree": 9, "disagree": 1}, "mean_difference": -1.92, "mean_absolute_difference_as_percent_of_the_mean_size": 12.3, "mean_absolute_difference_in_changes_between_members_as_percent_of_their_mean_size": 31.7}, "LDA against r²SCAN+rVV10": {"on_each_member's_sign": {"agree": 5, "disagree": 0}, "on_each_pair's_order": {"agree": 9, "disagree": 0, "too_close_to_tell": 1}, "mean_difference": -8.12, "mean_absolute_difference_as_percent_of_the_mean_size": 18.6, "mean_absolute_difference_in_changes_between_members_as_percent_of_their_mean_size": 26.6}}}]}